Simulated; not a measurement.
{"material": "P-3m1 PtTe₂(0001) on P-6m2 NbN(10-10)", "family": "joints between two conductors", "design": {"substrate": "NbN P-6m2", "film": "PtTe2", "fit": 1}, "method": "One abrupt interface between two stoichiometric slabs in vacuum, at 0 K, with the film strained to the substrate. Indices are on the axes of each space group's standard setting. Each crystal was relaxed beforehand in r²SCAN+rVV10 in VASP. The learned potential PET-MAD ranked its faces and endings, and with D3 chose the arrangement, and but for magnetic metals and some other magnets set the film's thinning and inner displacements and each slab's far face, which DFT holds as they are. r²SCAN+rVV10 in our DFT code (PAW, 480 eV, dipole correction) relaxed up to 6 Å on each side of the interface, and the same atoms of each slab alone, for up to three pairs of endings. The values are those of the pair with the highest work of separation less the cost of its two cuts, which is the potential's less what the bare slabs gain in DFT.", "check_against_measurements": {"summary": "The works were compared with published values for 30 pairs. The 6 pairs of solid elements, whose values rest on estimated surface energies, were 0.27 J/m² off (root mean square), but the 24 of a metal on a carbide, nitride or boride, mostly measured as liquid drops and then raised by 28% (the median by which the solid metals' calculated surface energies exceed their liquids' measured surface tensions), were 1.3 J/m² too high on average, and their differences hardly beat predicting none (1.15 against 1.26 J/m²). The work functions of 41 faces, nearly all of elements, were 0.31 eV off, and 0.11 eV too low on average. Works between other compounds, and the distance, are unchecked. About a fifth of the library was added after this comparison: most of its magnets, ordered alloys and semimetals, every crystal of over 24 atoms, and those with Pr, Nd or a noble gas.", "properties": {"work of separation": {"bar": "missed, with an error in a change of 1.18 J/m², against a bar of 0.45 and 1.44 for predicting no change", "least_change_taken_as_resolved": "1.45 J/m²"}, "contact potential": {"bar": "missed, with an error in a change of 0.41 eV, against a bar of 0.30 and 0.82 for predicting no change", "least_change_taken_as_resolved": "0.45 eV"}}}, "warnings": ["Nothing tests how far the two crystals would react in time, or whether this interface could be grown. Other faces, endings or oxygen contents can give very different values."], "substrate": {"formula": "NbN", "space_group": "P-6m2", "lattice_lengths_A": [2.948, 2.948, 2.873], "face": "(10-10)", "cells_in_the_ending": 1, "outer_planes_before_relaxing": "N, Nb at 0.9 Å, N at 2.6 Å", "on_the_relaxed_bare_face": "each element's outermost atom lies at a depth of 0.0 Å for N and 0.6 Å for Nb", "bare_work_function_eV": 5.56}, "film": {"formula": "PtTe2", "space_group": "P-3m1", "lattice_lengths_A": [4.042, 4.042, 5.304], "face": "(0001)", "cells_in_the_ending": 1, "outer_planes_before_relaxing": "Te, Pt at 1.4 Å, Te at 2.7 Å", "on_the_relaxed_bare_face": "each element's outermost atom lies at a depth of 0.0 Å for Te and 1.4 Å for Pt", "note": "The lattice lengths are the unstrained crystal's, and the bare levels the strained film's.", "bare_work_function_eV": 4.5}, "fit": "3 cells of PtTe₂(0001) on 5 of NbN(10-10), with [11-20] along [1-213], in 42.3 Å² and 77 atoms; the film is strained by +2.2% and −2.4% in the plane and +0.6% along its normal", "values": {"work_of_separation_J_per_m2": 0.5, "shortest_distance_across_A": 2.95, "contact_potential_eV": -1.07}, "standard_errors": {}, "definitions": {"work_of_separation_J_per_m2": "The energy to part the interface into two relaxed slabs, with the film still strained.", "shortest_distance_across_A": "The shortest distance between an atom of the substrate and one of the film.", "contact_potential_eV": "The film's work function less the substrate's, on the bare faces that join."}, "search": ["the learned potential PET-MAD, with D3's dispersion, relaxed 32 placings, and has a work of separation of 0.44 J/m² for this one", "NbN ends, before relaxing and in one cell of its face, in N, Nb at 0.9 Å, N at 2.6 Å", "PtTe₂ ends, before relaxing and in one cell of its face, in Te, Pt at 1.4 Å, Te at 2.7 Å"], "other_endings": [], "bonding": "shortest distance across 2.95 Å (Te–N, the film's atom first); contacts within 1.17 times their covalent radii and 0.7 Å of both atoms' shortest: Te–Nb 2.4 per nm² at 3.49 Å", "structure": {"cell_A": [[2.873, 2.948, 0.0], [-8.618, 5.896, 0.0], [0.0, 0.0, 40.32]], "symbols": "Nb N Nb N Nb N Nb N Nb N Nb N Nb N Nb N Nb N Nb N Nb N Nb N Nb N Nb N Nb N Nb N Nb N Nb N Nb N Nb N Nb N Nb N Nb N Nb N Nb N Te Pt Te Te Pt Te Te Pt Te Te Pt Te Te Pt Te Te Pt Te Te Pt Te Te Pt Te Te Pt Te", "substrate_atoms": 50, "positions_from_the_learned_potential_A": [[-5.75, 8.84, 6.57], [-4.31, 7.37, 7.41], [-5.75, 7.37, 9.1], [-4.31, 5.9, 9.96], [-5.75, 8.84, 11.66], [-4.31, 7.37, 12.51], [-5.74, 7.37, 14.21], [-4.31, 5.89, 15.06], [-5.74, 5.89, 16.8], [-4.32, 7.38, 17.41], [-2.87, 5.89, 6.57], [-1.44, 4.42, 7.41], [-2.87, 4.42, 9.1], [-1.44, 2.95, 9.96], [-2.87, 5.9, 11.66], [-1.44, 4.42, 12.51], [-2.87, 4.42, 14.23], [-1.44, 2.95, 15.09], [-2.87, 2.95, 16.87], [-1.45, 4.43, 17.48], [-5.75, 5.89, 6.57], [-4.31, 4.42, 7.41], [-5.75, 4.42, 9.1], [-1.44, 5.9, 9.96], [-5.75, 5.9, 11.66], [-4.31, 4.42, 12.51], [-5.74, 4.42, 14.22], [-1.44, 5.9, 15.08], [-2.87, 5.89, 16.82], [-4.33, 4.44, 17.46], [-0.0, 2.95, 6.57], [-7.18, 7.37, 7.41], [-0.0, 1.47, 9.1], [-7.18, 5.9, 9.96], [0.0, 2.95, 11.66], [1.44, 1.47, 12.51], [-0.0, 1.48, 14.22], [-7.18, 5.9, 15.05], [-0.01, 0.01, 16.8], [-7.17, 7.35, 17.44], [-2.87, 2.95, 6.57], [-1.44, 1.47, 7.41], [-0.0, 4.42, 9.1], [1.43, 2.95, 9.96], [-2.87, 2.95, 11.66], [-1.44, 1.47, 12.51], [0.0, 4.42, 14.24], [1.43, 2.95, 15.07], [-0.01, 2.96, 16.85], [-1.42, 1.46, 17.48], [-2.54, 5.79, 33.75], [-4.77, 5.11, 32.37], [-3.17, 3.44, 31.0], [-2.51, 5.64, 28.35], [-4.74, 4.96, 26.98], [-3.14, 3.31, 25.61], [-2.5, 5.5, 23.02], [-4.71, 4.79, 21.63], [-3.1, 3.11, 20.28], [-1.58, 1.86, 33.75], [-0.94, 4.12, 32.37], [0.66, 2.46, 31.0], [-1.55, 1.71, 28.35], [-0.91, 3.98, 26.98], [0.69, 2.32, 25.61], [-1.52, 1.54, 22.97], [-0.89, 3.82, 21.65], [0.66, 2.21, 20.2], [-6.37, 6.78, 33.75], [0.02, 0.19, 32.37], [-4.13, 7.37, 31.0], [-6.34, 6.62, 28.35], [0.04, 0.05, 26.98], [-4.1, 7.24, 25.61], [-6.34, 6.49, 22.9], [-5.69, 8.74, 21.52], [-4.03, 7.01, 20.24]], "relaxed_positions_A": [[-5.75, 8.84, 6.57], [-4.31, 7.37, 7.41], [-5.75, 7.37, 9.1], [-4.31, 5.9, 9.96], [-5.75, 8.84, 11.66], [-4.31, 7.37, 12.51], [-5.75, 7.37, 14.21], [-4.31, 5.89, 15.06], [-5.74, 5.89, 16.79], [-4.32, 7.38, 17.39], [-2.87, 5.89, 6.57], [-1.44, 4.42, 7.41], [-2.87, 4.42, 9.1], [-1.44, 2.95, 9.96], [-2.87, 5.9, 11.66], [-1.44, 4.42, 12.51], [-2.87, 4.42, 14.23], [-1.44, 2.95, 15.08], [-2.87, 2.95, 16.85], [-1.44, 4.43, 17.44], [-5.75, 5.89, 6.57], [-4.31, 4.42, 7.41], [-5.75, 4.42, 9.1], [-1.44, 5.9, 9.96], [-5.75, 5.9, 11.66], [-4.31, 4.42, 12.51], [-5.74, 4.42, 14.22], [-1.44, 5.89, 15.08], [-2.87, 5.89, 16.81], [-4.32, 4.44, 17.43], [-0.0, 2.95, 6.57], [-7.18, 7.37, 7.41], [-0.0, 1.47, 9.1], [-7.18, 5.9, 9.96], [0.0, 2.95, 11.66], [1.44, 1.47, 12.51], [-0.0, 1.48, 14.22], [-7.18, 5.9, 15.05], [0.0, 0.01, 16.8], [-7.16, 7.35, 17.41], [-2.87, 2.95, 6.57], [-1.44, 1.47, 7.41], [-0.0, 4.42, 9.1], [1.43, 2.95, 9.96], [-2.87, 2.95, 11.66], [-1.44, 1.47, 12.51], [-0.0, 4.42, 14.23], [1.43, 2.95, 15.07], [-0.0, 2.96, 16.83], [-1.42, 1.47, 17.44], [-2.55, 5.74, 33.71], [-4.78, 5.06, 32.33], [-3.18, 3.39, 30.96], [-2.52, 5.59, 28.31], [-4.75, 4.91, 26.94], [-3.15, 3.25, 25.57], [-2.51, 5.49, 23.08], [-4.73, 4.8, 21.72], [-3.13, 3.14, 20.33], [-1.59, 1.81, 33.71], [-0.95, 4.07, 32.33], [0.66, 2.41, 30.96], [-1.56, 1.66, 28.31], [-0.92, 3.93, 26.94], [0.68, 2.27, 25.57], [-1.53, 1.56, 23.01], [-0.9, 3.83, 21.71], [0.66, 2.21, 20.26], [-6.38, 6.73, 33.71], [0.01, 0.14, 32.33], [-4.13, 7.32, 30.96], [-6.35, 6.57, 28.31], [0.04, 0.0, 26.94], [-4.11, 7.19, 25.57], [-6.35, 6.49, 22.97], [-5.7, 8.75, 21.62], [-4.05, 7.03, 20.31]], "largest_force_eV_per_A": 0.022}, "run_times": ["structure search with the learned potential PET-MAD and D3 (77 atoms): 111 s on 16 vCPUs (AMD EPYC).", "r²SCAN+rVV10 relaxation of a slab in our DFT code, 3 runs (27 to 77 atoms): 47 to 269 s each on 16 vCPUs (Intel Xeon).", "r²SCAN+rVV10 single point of a slab in our DFT code, 3 runs (27 to 77 atoms): 44 to 537 s each on 16 vCPUs (Intel Xeon)."]}